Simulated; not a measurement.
{"formula": "SrSeO3", "space_group": "P2_1/c", "property": "band gap under pressure", "method": {"name": "r²SCAN, from cells of slightly less and more volume with the shape and atoms relaxed, at 0 K", "program": "dft", "known_error": "In our tests of r²SCAN on nine mostly stiff crystals without moments, the gap's dE/d ln V was on average 1.0 eV from the measured one and its dE/dP 7 meV per GPa, though a soft crystal's error per GPa can be many times that."}, "notes": ["The remaining notes are on the crystal's structure and ground state.", "The gap in r²SCAN is typically 20 to 30% too narrow, by our tests."], "caution": "Some of these results are doubtful; see the notes after them.", "values": {"gap_slope_with_pressure_meV_per_GPa": null, "gap_slope_with_log_volume_eV": null, "least_direct_gap_slope_with_log_volume_eV": -1.53, "hydrostatic_bulk_modulus_GPa": 49.3}, "structure": {"cell": {"a": 6.674, "b": 7.106, "c": 8.47, "beta": 127.18}, "sites": [["Sr", "4e", 0.1515, 0.136, 0.3747], ["Se", "4e", 0.3524, 0.665, 0.5994], ["O", "4e", 0.0964, 0.6873, 0.984], ["O", "4e", 0.2206, 0.0195, 0.9421], ["O", "4e", 0.3869, 0.5929, 0.8055]], "relaxed_in": "r²SCAN", "starting_structure": "a calculated one from the Alexandria database"}, "ground_state": {"method": "r²SCAN", "program": "dft", "energy_above_hull_meV_per_atom": 5, "band_gap_eV": 4.92, "magnetic_order": "none"}, "notes_on_the_results": {"notes": ["With 2% less and more volume (steps of 0.02 in ln V), and the shape and atoms relaxed, the pressure changes by +1.03 and −0.94 GPa, which is a bulk modulus of 49.3 GPa. Each 1% of volume changes a by 0.57%, b by 0.21% and c by 0.17%, and the angles too.", "The r²SCAN gap changes by +4 meV when squeezed and by −27 meV when stretched. Those make no single slope, as the bottom of the conduction bands moves to another k-point when squeezed. The squeezed side alone gives a dE/d ln V of −0.22 eV and the stretched side −1.34, and neither counts as a result.", "The least direct gap changes by +30 meV when squeezed and by −31 meV when stretched, so its dE/d ln V is −1.53 eV and its dE/dP is 31.0 meV per GPa.", "The remaining notes are on the crystal's structure and ground state.", "The crystal lies 5 meV per atom above another structure of this formula, a measured one (COD 2213989) in space group P2_1/m."]}, "run_times": {"this_property": ["r²SCAN relaxation in a fixed cell, 9 runs (20 atoms, 126 k-points): from 11 s (2 steps) to 80 s (5 steps) on 16 vCPUs, summing to 4.2 min.", "r²SCAN single point with band energies, 3 runs (20 atoms, 36 k-points): from 7 s (bands at 55 k-points) to 8 s (bands at 56 k-points) on 16 vCPUs (AMD EPYC), summing to 23 s.", "Together these used 73 vCPU-minutes."]}}